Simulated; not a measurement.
{"formula": "PrPtGa", "space_group": "Pnma", "property": "relaxed structure and formation energy", "method": {"name": "r²SCAN", "program": "our DFT code", "known_error": "On compounds of trivalent lanthanides with 4f in the core in our tests, it missed measured volumes by 1.5% and five formation enthalpies by 0.1 eV per atom on average. Its competing phases and elements may have used one too. Put on one zero, their energies agreed within 0.13 meV per atom in nine of ten, but about one magnetic run in fifty ended in another state."}, "notes": ["A learned potential took the relaxation's first steps, and DFT finished it. No distortion of lower symmetry was looked for, except any that an order of spins or orbitals brings, so the crystal may be unstable against one.", "The values with spin–orbit coupling rest on a further run, with no atom moved. All the others leave it out. In our tests on six compounds, our DFT code and VASP differed by 0.01 eV per atom on average in the coupling's effect on the formation energy. The coupling's change in the states at the Fermi level is from a coarse mesh of k-points, which in our tests left it up to 0.06 per eV per atom off.", "The hull is built from a list of measured and predicted phases of these elements, in the same method. Most of those were relaxed by a learned potential and then loosely by DFT, which in a few left the potential's cell as it was.", "The states at the Fermi level are averaged over about 0.1 eV.", "The formation energy is relative to double hcp Pr, fcc Pt and α-Ga.", "Pr is calculated as trivalent, with its 4f electrons held in the core, so their moment and levels are left out. Its PAW file is pslibrary's, regenerated with an added f projector that was set by agreement with VASP.", "Holding 4f in the core leaves false steps in formation energy from one lanthanide to the next. The energy above the hull mostly cancels these steps. A frozen 4f shell overstates the lanthanides' contraction. In our r²SCAN tests against measured cells, insulators' volumes were typically 2% too large with Pr or Nd and 1 to 2% too small with Dy to Tm, against 0.5% too large with Y, La or Lu.", "Its values with spin–orbit coupling are our DFT code's without it, plus the changes that VASP finds in r²SCAN, since our DFT code can't add it with our PAW files that hold 4f electrons in the core."], "caution": "Some of these results are doubtful; see the notes after them.", "structure": {"cell": {"a": 7.248, "b": 4.511, "c": 7.744}, "sites": [["Pr", "4c", 0.018, 0.25, 0.1973], ["Pt", "4c", 0.2881, 0.25, 0.9042], ["Ga", "4c", 0.1696, 0.25, 0.5771]], "relaxed_in": "r²SCAN", "before_relaxation": {"source": "a calculated one from the Materials Project", "space_group": "Pnma", "cell": {"a": 7.252, "b": 4.519, "c": 7.714}, "sites": [["Pr", "4c", 0.0192, 0.25, 0.1979], ["Pt", "4c", 0.289, 0.25, 0.9051], ["Ga", "4c", 0.1708, 0.25, 0.5782]]}}, "values": {"formation_energy_eV_per_atom": -1.099, "energy_above_hull_meV_per_atom": 0, "band_gap_eV": 0.0, "states_at_fermi_level_per_eV_per_atom": 0.54, "unenhanced_sommerfeld_coefficient_mJ_per_K2_per_mol_of_atoms": 1.28, "density_g_per_cm3": 10.64, "volume_Å3_per_atom": 21.1, "magnetic_order_without_4f_moments": "none", "formation_energy_with_spin_orbit_eV_per_atom": -1.087, "band_gap_with_spin_orbit_eV": 0.0, "states_at_fermi_level_with_spin_orbit_per_eV_per_atom": 0.53, "dimensions_of_bonding": 3, "is_polar": false, "nearest_neighbours_Å": {"Pt–Ga": 2.64, "Pr–Pt": 3.0}, "neighbours": {"Pr": "6 Pt at 3.00 to 3.51 Å, 6 Ga at 3.14 to 3.33 Å and 4 Pr (2 at 3.71 and 2 at 3.81 Å)", "Pt": "4 Ga (2 at 2.64, 1 at 2.67 and 1 at 2.77 Å) and 6 Pr at 3.00 to 3.51 Å", "Ga": "4 Pt (2 at 2.64, 1 at 2.67 and 1 at 2.77 Å) and 6 Pr at 3.14 to 3.33 Å"}, "shortest_distances_of_other_pairs_Å": {"Ga–Ga": 3.54}, "lowest_mixture_of_other_formulas": [{"formula": "PrPtGa2", "space_group": "Cmcm", "share_of_atoms": 0.667, "formation_energy_eV_per_atom": -0.992, "structure_is_from": "Alexandria"}, {"formula": "PrPt", "space_group": "Pnma", "share_of_atoms": 0.333, "formation_energy_eV_per_atom": -1.211, "structure_is_from": "the Materials Project"}], "energy_above_that_mixture_meV_per_atom": -34}, "notes_on_the_results": {"notes": ["Learned potentials relaxed some other structures of this formula and put them higher, and DFT didn't calculate them, so one may still be lower. The nearest is in space group P-62m, and is estimated to lie about 30 meV per atom higher.", "The relaxed crystal is itself among the listed phases, one from the Materials Project, and the Materials Project or the COD lists a sample in its space group.", "No lower state came from starting with parallel or opposed spins."]}, "run_times": {"relaxation_and_ground_state": ["The learned potential PET-OMat, first guess at the structure, which DFT may not use (12 atoms): 7 s on 4 vCPUs (AMD EPYC).", "Our DFT code, r²SCAN single point, 7 runs (12 atoms): from 13 s (128 k-points, light settings) to 43 s (128 k-points, spin-polarised, light settings) on 4 vCPUs (AMD EPYC), summing to 3.2 min.", "Our DFT code, r²SCAN single point, 4 runs: from 11 s (12 atoms, 350 k-points) to 25 s (24 atoms, 64 k-points, spin-polarised, light settings) on 16 vCPUs (AMD EPYC), summing to 77 s.", "Our DFT code, r²SCAN relaxation, 2 runs (12 atoms): 16 s (160 k-points, 6 steps) and 20 s (350 k-points, 5 steps) on 16 vCPUs (AMD EPYC).", "Our DFT code, r²SCAN single point with band energies (12 atoms, 200 k-points, bands at 176 k-points): 14 s on 16 vCPUs (AMD EPYC)."]}}